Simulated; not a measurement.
{"material": "amorphous SiO₂/largely crystalline HfO₂ with an oxide layer of Gd, at 3.6×10¹⁴ cations/cm²", "family": "thinner and thicker dipole layers between amorphous silica and largely crystalline hafnia", "design": {"dopant": "Gd", "codopant": null, "share": 50, "cations": 4}, "added_cations_1e14_per_cm2": {"Gd": 3.63}, "method": "Learned potentials made this structure. NEP89 quenched the two films, and PET-MAD relaxed them, and then, with every mass set to 25 u, melted the middle of the stack at 5000 K, held it at 3200 K for 4.5 ps, cooled it to 1400 K in 9 ps and then to 100 K, and relaxed it. r²SCAN in VASP at 420 eV (PAW, Γ point, dipole correction) then relaxed it for up to 12 steps, towards 0.12 eV/Å. Atoms tagged 0 stayed where the potentials put them, and those tagged 2 moved as one body. A threshold shift is the vacuum step of a blank, which is the same stack with a layer of HfO₂, less this stack's. The learned potential is poor for open 4f shells, so it melted Y in place of Gd, and only the DFT relaxation tells the two apart. There Gd is trivalent, with its 4f electrons held in the core, so their levels are left out of the gap. Our DFT code has no PAW file of Eu, Gd or Yb with 4f in the core, so VASP calculated these cells. The undoped ones are our DFT code's. The blank's layer has as many cations as this one. What HSE06 adds to the blank is taken from a blank with eight. No cell was tested for whether bonds still join the silica to the hafnia.", "check_against_measurements": "At this dose the method failed its check. With La, Al and Y, mean shifts from the blank were 0.165 V off, where predicting no shift gives 0.166, though the three came out in the measured order. From the stack with no layer, which wasn't the check's zero, they were 0.05 V off. The measured values were interpolated or scaled from other doses, and the other elements and quantities are unchecked at this one. Measured with Gd alone, in other stacks: about −0.35 V from a cap of unknown dose, though +0.11 V without the gate's silicon overlayer (Caraveo-Frescas et al., Applied Physics Letters, 2012).", "limits": "There is no silicon channel, gate metal or fixed charge, and the layer was put at the interface by hand. The potentials have no explicit long-range electrostatics. PET-MAD's energies favour large dipoles more than r²SCAN's do, so it probably exaggerates differences between layers. The slab's free faces can set its gap. The melt's height is fixed by an assumed volume for each oxide, which the added thickness mostly repeats.", "note": "This is one small glass. Its step scatters from glass to glass by 0.6 to 1.2 V, depending on the layer, so only the mean of many is a prediction. A state's shares are of its weight inside VASP's PAW spheres, and another division would give other shares.", "zero_of_the_shifts": "The blank only adds HfO₂ to HfO₂, which should shift nothing, yet its vacuum step lies 0.21 ± 0.05 V from that of the stack with no layer, for an unknown cause. So the zero of these shifts is unsure by about that much, and those from the blank were mostly more negative than the measured ones.", "threshold_shift_of_all_cells_V": {"mean": -0.266, "standard_error": 0.08, "cells": 127, "mean_from_the_stack_with_no_layer": -0.051}, "r2SCAN": {"vacuum_step_hafnia_less_silica_eV": -0.921, "slab_gap_eV": 4.212, "highest_filled_state_shares": {"O": 0.95, "Si": 0.0, "Hf": 0.05, "Gd": 0.0}, "lowest_empty_state_shares": {"O": 0.18, "Si": 0.01, "Hf": 0.48, "Gd": 0.33}, "threshold_shift_V": -0.407, "largest_force_left_eV_per_angstrom": 0.1, "dopants": {"Gd": {"effective_coordination_number": 4.76, "oxygen_bond_angstrom": 2.268, "share_of_its_oxygens_on_Si": 0.5, "share_of_its_oxygens_on_Hf": 0.65}}, "Si_O_Si_bridges": 43, "oxygens_on_one_Si": 10, "O_O_bonds": 0}, "structure_from_the_learned_potentials": {"cell_angstrom": [10.5, 10.5, 28.0], "elements": "O Si O O Si O O O Si O O O Si Si O O Si O O Si Si Si O O O O O O O Si Si O O Si O Si Si O Si O O O O O O O Si O O Si O Si O Si O Si O O O Si O O O Si O O Si Si O O O O O O Hf O O Hf O Hf O Hf O O Hf O O O O O O Hf O O Hf Hf O O Hf O Hf O O O O O O Hf Hf Hf O Hf O Hf Hf O Hf O O O O Hf O O O Hf Hf O O Hf O O O Hf O O Hf O O O Hf O O O Gd O O Gd O O O Gd Gd O", "tags": "1110100111100111100000000110110111001101000010001111101001101001000010112221222212112121221121211111221121111122211211221122122112221211122212211111111111", "positions_angstrom": [[8.514, 7.598, 12.786], [9.304, 8.919, 12.387], [5.875, 6.041, 9.28], [5.727, 4.44, 7.434], [1.686, 8.27, 11.64], [9.86, 3.636, 6.034], [4.069, 10.345, 7.773], [7.299, 7.741, 10.276], [1.5, 2.174, 13.473], [6.997, 3.922, 9.874], [5.746, 7.365, 12.352], [3.89, 1.062, 5.431], [5.192, 7.603, 6.219], [6.037, 0.966, 11.086], [0.84, 4.757, 10.111], [3.182, 5.847, 9.327], [1.568, 6.038, 9.421], [2.062, 2.992, 5.783], [9.553, 6.292, 6.192], [6.739, 4.906, 8.592], [4.602, 10.347, 6.228], [10.162, 10.208, 6.66], [0.714, 2.523, 7.971], [4.682, 3.587, 5.346], [3.867, 2.398, 7.689], [9.021, 10.1, 13.422], [2.143, 0.924, 12.528], [0.279, 1.008, 5.863], [8.931, 2.301, 9.206], [8.432, 8.594, 9.511], [3.622, 2.554, 6.07], [1.309, 7.224, 10.493], [5.012, 1.485, 12.184], [5.958, 8.269, 11.018], [6.201, 0.14, 6.395], [4.479, 6.776, 9.062], [10.406, 5.346, 14.21], [0.587, 1.288, 10.381], [4.22, 1.172, 8.715], [3.111, 1.235, 9.897], [7.399, 4.626, 5.458], [4.439, 8.884, 5.521], [8.222, 4.952, 7.906], [5.248, 6.187, 5.424], [5.622, 1.241, 9.513], [1.017, 6.368, 7.9], [5.783, 4.693, 5.842], [9.318, 7.638, 8.528], [0.213, 5.621, 12.593], [0.244, 4.348, 11.579], [2.108, 9.57, 10.807], [2.002, 0.677, 10.914], [0.444, 8.638, 12.658], [8.778, 4.847, 6.359], [6.174, 9.845, 11.302], [7.301, 9.563, 6.898], [8.658, 9.953, 6.119], [1.198, 3.238, 12.261], [2.728, 7.826, 12.827], [10.303, 7.266, 7.284], [7.463, 1.748, 11.3], [10.142, 0.188, 8.214], [4.367, 7.405, 7.589], [8.151, 2.947, 10.458], [7.586, 9.566, 8.501], [0.325, 8.695, 6.63], [10.347, 1.604, 8.982], [0.586, 2.57, 6.355], [9.212, 3.786, 11.367], [6.732, 8.081, 6.496], [9.257, 9.263, 10.756], [4.607, 8.008, 10.128], [8.702, 9.497, 20.639], [5.202, 6.774, 20.838], [1.703, 8.248, 22.224], [4.785, 5.409, 14.136], [3.444, 1.852, 22.648], [10.449, 0.412, 21.118], [5.196, 4.244, 20.642], [10.449, 5.66, 21.125], [6.722, 3.09, 18.245], [5.204, 8.247, 22.229], [3.4, 5.51, 19.082], [8.694, 2.395, 16.32], [6.95, 0.41, 21.125], [6.505, 8.599, 17.634], [6.948, 1.85, 22.653], [7.022, 0.229, 19.008], [10.452, 9.543, 22.591], [1.7, 6.773, 20.836], [1.296, 7.831, 17.675], [8.686, 3.416, 17.925], [1.699, 1.524, 20.832], [3.074, 7.195, 15.501], [8.696, 2.996, 22.229], [8.612, 9.63, 18.381], [3.377, 0.461, 18.968], [1.761, 5.336, 17.039], [4.375, 7.32, 13.882], [3.501, 3.396, 17.59], [1.697, 2.996, 22.225], [6.956, 9.543, 22.601], [0.13, 2.866, 18.307], [6.7, 5.696, 19.009], [3.452, 7.104, 22.648], [5.187, 0.132, 16.581], [4.91, 9.243, 14.344], [5.179, 4.242, 18.514], [8.855, 1.024, 14.903], [1.696, 3.972, 18.572], [10.449, 1.849, 22.649], [3.45, 5.661, 21.123], [8.701, 6.774, 20.837], [3.227, 6.823, 17.536], [1.822, 9.785, 18.216], [8.699, 1.527, 20.836], [10.38, 6.402, 17.321], [0.141, 5.436, 19.01], [3.454, 9.546, 22.6], [10.454, 7.101, 22.652], [8.616, 5.252, 17.051], [6.527, 9.482, 15.625], [5.208, 9.494, 20.643], [5.2, 1.523, 20.839], [5.05, 5.783, 17.057], [8.703, 8.247, 22.226], [6.949, 5.659, 21.126], [6.737, 7.35, 15.302], [0.044, 6.734, 15.185], [3.449, 0.41, 21.122], [6.94, 4.292, 22.603], [1.706, 9.495, 20.638], [8.889, 7.687, 17.897], [5.196, 2.998, 22.228], [8.509, 10.057, 16.334], [10.424, 10.373, 18.814], [5.134, 10.048, 18.458], [8.691, 4.246, 20.645], [6.954, 7.1, 22.654], [1.697, 4.245, 20.642], [7.047, 6.645, 17.311], [10.442, 4.292, 22.599], [3.445, 4.295, 22.6], [1.728, 10.056, 16.294], [1.364, 8.5, 14.883], [2.87, 2.416, 14.396], [1.095, 4.384, 14.694], [3.12, 4.381, 15.376], [8.877, 4.867, 14.262], [0.183, 1.656, 14.234], [6.838, 0.748, 14.583], [4.596, 0.94, 14.131], [7.308, 6.091, 13.548], [3.707, 8.567, 18.265]]}, "structure_after_r2SCAN": {"cell_angstrom": [10.5, 10.5, 28.0], "elements": "O Si O O Si O O O Si O O O Si Si O O Si O O Si Si Si O O O O O O O Si Si O O Si O Si Si O Si O O O O O O O Si O O Si O Si O Si O Si O O O Si O O O Si O O Si Si O O O O O O Hf O O Hf O Hf O Hf O O Hf O O O O O O Hf O O Hf Hf O O Hf O Hf O O O O O O Hf Hf Hf O Hf O Hf Hf O Hf O O O O Hf O O O Hf Hf O O Hf O O O Hf O O Hf O O O Hf O O O Gd O O Gd O O O Gd Gd O", "tags": "1110100111100111100000000110110111001101000010001111101001101001000010112221222212112121221121211111221121111122211211221122122112221211122212211111111111", "positions_angstrom": [[8.395, 7.71, 12.767], [9.241, 8.991, 12.358], [5.878, 6.043, 9.286], [5.727, 4.44, 7.434], [1.644, 8.331, 11.558], [9.86, 3.636, 6.034], [4.069, 10.345, 7.773], [7.265, 7.775, 10.268], [1.386, 2.352, 13.421], [6.974, 3.905, 9.852], [5.638, 7.496, 12.3], [3.89, 1.062, 5.431], [5.192, 7.603, 6.219], [6.022, 1.035, 11.045], [0.806, 4.806, 10.035], [3.19, 5.846, 9.349], [1.58, 6.068, 9.395], [2.062, 2.992, 5.783], [9.553, 6.292, 6.192], [6.739, 4.906, 8.592], [4.602, 10.347, 6.228], [10.162, 10.208, 6.66], [0.714, 2.523, 7.971], [4.682, 3.587, 5.346], [3.867, 2.398, 7.689], [9.055, 10.17, 13.43], [2.101, 1.058, 12.543], [0.279, 1.008, 5.863], [8.915, 2.285, 9.174], [8.421, 8.596, 9.5], [3.622, 2.554, 6.07], [1.307, 7.31, 10.386], [4.96, 1.652, 12.05], [5.918, 8.355, 10.965], [6.201, 0.14, 6.395], [4.479, 6.776, 9.062], [10.264, 5.552, 14.043], [0.575, 1.343, 10.392], [4.22, 1.172, 8.715], [3.113, 1.286, 9.893], [7.399, 4.626, 5.458], [4.439, 8.884, 5.521], [8.222, 4.952, 7.906], [5.248, 6.187, 5.424], [5.645, 1.26, 9.458], [1.017, 6.368, 7.9], [5.783, 4.693, 5.842], [9.318, 7.638, 8.528], [0.094, 5.769, 12.425], [0.187, 4.442, 11.491], [2.097, 9.666, 10.807], [1.999, 0.763, 10.922], [0.378, 8.676, 12.544], [8.778, 4.847, 6.359], [6.13, 9.921, 11.278], [7.301, 9.563, 6.898], [8.658, 9.953, 6.119], [1.186, 3.384, 12.178], [2.685, 7.892, 12.719], [10.303, 7.266, 7.284], [7.472, 1.762, 11.29], [10.142, 0.188, 8.214], [4.367, 7.405, 7.589], [8.143, 2.948, 10.42], [7.586, 9.566, 8.501], [0.325, 8.695, 6.63], [10.347, 1.604, 8.982], [0.586, 2.57, 6.355], [9.194, 3.809, 11.3], [6.732, 8.081, 6.496], [9.2, 9.328, 10.731], [4.593, 8.066, 10.055], [8.381, 9.887, 20.394], [4.882, 7.164, 20.593], [1.383, 8.638, 21.979], [4.713, 5.6, 14.056], [3.124, 2.243, 22.403], [10.129, 0.802, 20.873], [4.875, 4.635, 20.396], [10.129, 6.051, 20.88], [6.391, 3.476, 17.956], [4.884, 8.638, 21.984], [3.084, 5.878, 18.869], [8.388, 2.676, 16.067], [6.63, 0.8, 20.88], [6.224, 8.933, 17.452], [6.628, 2.24, 22.408], [6.713, 0.586, 18.777], [10.132, 9.934, 22.346], [1.38, 7.164, 20.591], [0.986, 8.234, 17.313], [8.352, 3.75, 17.624], [1.378, 1.914, 20.587], [2.888, 7.433, 15.334], [8.376, 3.387, 21.984], [8.309, 9.952, 18.213], [3.087, 0.819, 18.732], [1.464, 5.708, 16.859], [4.298, 7.518, 13.83], [3.185, 3.737, 17.47], [1.376, 3.386, 21.98], [6.635, 9.934, 22.356], [-0.221, 3.282, 18.075], [6.394, 6.05, 18.809], [3.131, 7.494, 22.403], [4.994, 0.468, 16.342], [4.717, 9.47, 14.205], [4.863, 4.61, 18.32], [8.683, 1.238, 14.731], [1.359, 4.352, 18.366], [10.128, 2.239, 22.404], [3.13, 6.051, 20.878], [8.381, 7.165, 20.592], [2.916, 7.172, 17.346], [1.536, 10.154, 17.984], [8.379, 1.917, 20.591], [10.077, 6.758, 17.086], [-0.155, 5.848, 18.789], [3.134, 9.936, 22.354], [10.133, 7.492, 22.407], [8.308, 5.603, 16.804], [6.329, 9.757, 15.445], [4.887, 9.885, 20.398], [4.88, 1.913, 20.594], [4.735, 6.126, 16.885], [8.383, 8.638, 21.981], [6.629, 6.05, 20.881], [6.466, 7.618, 15.147], [-0.182, 6.962, 14.981], [3.129, 0.8, 20.877], [6.619, 4.682, 22.358], [1.386, 9.885, 20.393], [8.595, 8.018, 17.697], [4.876, 3.388, 21.982], [8.279, 10.351, 16.189], [10.121, 10.719, 18.578], [4.834, 10.396, 18.219], [8.37, 4.637, 20.4], [6.634, 7.49, 22.408], [1.376, 4.635, 20.397], [6.766, 6.986, 17.142], [10.122, 4.682, 22.354], [3.125, 4.685, 22.354], [1.565, 10.473, 16.085], [1.19, 8.786, 14.763], [2.71, 2.659, 14.355], [0.955, 4.622, 14.562], [2.975, 4.668, 15.274], [8.775, 4.968, 14.099], [0.025, 1.879, 14.116], [6.72, 0.913, 14.325], [4.369, 1.162, 14.003], [7.125, 6.164, 13.486], [3.389, 8.933, 18.034]]}, "run_times": ["melt and quench of 2 cells with the learned potential PET-MAD, 64 runs (154 atoms): 1,945 to 4,539 s each on 4 vCPUs (AMD EPYC, Intel Xeon).", "r²SCAN relaxation in VASP, 128 runs (154 atoms): 628 to 22,147 s each on 16 vCPUs (AMD EPYC, Intel Xeon).", "HSE06 single point in VASP, 4 runs (154 atoms): 990 to 1,889 s each on 16 vCPUs (AMD EPYC)."]}